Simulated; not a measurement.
{"material": "amorphous SiO₂/largely crystalline HfO₂ with an oxide layer of Ge", "family": "dipole layers between amorphous silica and largely crystalline hafnia", "design": {"dopant": "Ge", "codopant": null, "share": 50}, "added_cations_1e14_per_cm2": {"Ge": 7.26}, "method": "Learned potentials made this structure. NEP89 quenched the two films, and PET-MAD relaxed them, and then, with every mass set to 25 u, melted the middle of the stack at 5000 K, held it at 3200 K for 4.5 ps, cooled it to 1400 K in 9 ps and then to 100 K, and relaxed it. r²SCAN at 500 eV (PAW, Γ point, dipole correction) then relaxed it for up to 12 steps, towards 0.12 eV/Å. Atoms tagged 0 stayed where the potentials put them, and those tagged 2 moved as one body. The undoped stacks' and crystalline oxides' values were calculated beforehand in the DFT code, with the same PAW files. A threshold shift is the vacuum step of a blank, which is the same stack with a layer of HfO₂, less this stack's.", "check_against_measurements": "This method missed its check: for six elements, differences between mean shifts were 0.32 V off, where 0.25 was allowed and predicting no change gives 0.44. That supports a large change's direction, and not its size. The other quantities are unchecked. No measured shift was compared for Ge.", "limits": "There is no silicon channel, gate metal or fixed charge, and the layer was put at the interface by hand. The potentials have no explicit long-range electrostatics. PET-MAD's energies favour large dipoles more than r²SCAN's do, so it probably exaggerates differences between layers. The slab's free faces can set its gap. The melt's height is fixed by an assumed volume for each oxide, which the added thickness mostly repeats.", "note": "This is one small glass. Its step scatters from glass to glass by 0.6 to 1.2 V, depending on the layer, so only the mean of many is a prediction. A state's shares are as the DFT code divides it among the atoms, and another division would give other shares.", "zero_of_the_shifts": "The blank only adds HfO₂ to HfO₂, which should shift nothing, yet its vacuum step lies 0.26 ± 0.05 V from that of the stack with no layer, for an unknown cause. So the zero of these shifts is unsure by about that much, and those from the blank were mostly more negative than the measured ones.", "threshold_shift_of_all_cells_V": {"mean": 0.011, "standard_error": 0.078, "cells": 122, "mean_from_the_stack_with_no_layer": 0.277}, "r2SCAN": {"vacuum_step_hafnia_less_silica_eV": -0.23, "slab_gap_eV": 3.855, "highest_filled_state_shares": {"O": 0.95, "Si": 0.0, "Hf": 0.05, "Ge": 0.0}, "lowest_empty_state_shares": {"O": 0.63, "Si": 0.12, "Hf": 0.04, "Ge": 0.21}, "threshold_shift_V": -1.41, "largest_force_left_eV_per_angstrom": 0.06, "dopants": {"Ge": {"effective_coordination_number": 4.13, "oxygen_bond_angstrom": 1.767, "share_of_its_oxygens_on_Si": 0.3, "share_of_its_oxygens_on_Hf": 0.52}}, "Si_O_Si_bridges": 42, "oxygens_on_one_Si": 11, "O_O_bonds": 0}, "HSE06_on_that_structure": {"vacuum_step_hafnia_less_silica_eV": -0.302, "slab_gap_eV": 4.959}, "structure_from_the_learned_potentials": {"cell_angstrom": [10.5, 10.5, 29.0], "elements": "O O Si O Si O Si O O O O Si O Si O O Si O O O O O O Si O O O O Si O O O Si Si Si O O Si O O Si O Si O O Si Si O O Si O Si Si O Si Si O O O O O O O O O O O Si O O Si Si O O Hf Hf O O O Hf Hf O O O O Hf Hf O Hf O Hf Hf O O O O O O O Hf Hf O O O O O O O O O Hf Hf O O O Hf Hf O O Hf O Hf O O O O Hf O Hf Hf O Hf Hf O O O O O Hf O Hf O O O O O O O Ge O Ge Ge O O Ge Ge O O O O Ge O O Ge O O O Ge", "tags": "000011001110110101010000001100001000010110110011101011110100011001001010111221221112122122212111212211112111122112121222212221112221122212121221111111111111111111111111", "positions_angstrom": [[2.664, 7.051, 7.428], [5.564, 3.476, 7.899], [6.219, 0.589, 6.929], [2.446, 10.055, 8.839], [5.435, 5.231, 13.012], [6.358, 10.475, 10.504], [6.163, 3.412, 6.399], [1.375, 8.033, 5.395], [5.256, 10.283, 13.261], [7.734, 6.833, 10.397], [10.208, 6.724, 11.695], [8.824, 4.387, 7.217], [5.87, 3.84, 12.229], [5.199, 2.78, 11.265], [7.292, 1.156, 8.041], [1.567, 5.382, 10.414], [5.41, 6.345, 5.905], [4.032, 6.956, 9.825], [6.736, 7.254, 5.596], [1.891, 3.536, 12.386], [0.376, 8.959, 7.646], [8.032, 5.595, 7.897], [9.531, 3.603, 8.457], [0.558, 3.048, 8.479], [3.46, 4.846, 8.478], [6.916, 9.828, 6.195], [2.775, 7.193, 12.177], [6.316, 2.502, 10.119], [0.179, 8.973, 6.048], [4.008, 6.889, 5.211], [3.392, 2.081, 8.499], [5.607, 4.732, 5.581], [2.051, 3.917, 10.875], [7.649, 8.38, 6.387], [3.836, 6.4, 8.355], [9.908, 4.815, 6.076], [5.872, 1.86, 5.932], [9.583, 10.48, 11.211], [5.21, 6.528, 7.504], [1.411, 7.969, 9.936], [0.846, 10.155, 13.752], [7.77, 8.082, 7.997], [4.146, 7.44, 11.361], [9.97, 6.63, 9.09], [9.162, 8.438, 5.749], [3.307, 0.58, 7.877], [8.356, 6.83, 8.885], [10.253, 0.297, 12.672], [0.81, 0.135, 15.307], [0.934, 4.253, 5.971], [3.966, 4.917, 13.487], [4.21, 3.451, 8.763], [7.199, 1.157, 9.73], [4.48, 1.376, 11.559], [1.057, 9.298, 9.083], [5.176, 10.365, 11.63], [0.987, 2.714, 5.349], [3.897, 3.6, 10.472], [1.383, 4.032, 7.5], [1.86, 5.415, 5.337], [4.829, 0.07, 7.625], [1.242, 2.9, 9.927], [8.628, 1.145, 10.518], [2.594, 0.757, 6.422], [7.766, 3.491, 6.417], [8.666, 9.166, 11.379], [0.278, 0.039, 5.542], [2.464, 6.873, 5.808], [4.406, 9.027, 11.212], [0.528, 1.597, 7.731], [0.556, 6.66, 10.31], [1.073, 1.298, 6.201], [3.749, 3.962, 15.941], [4.287, 6.869, 16.087], [9.119, 5.094, 19.624], [2.531, 8.74, 23.368], [1.06, 8.743, 21.975], [2.349, 8.781, 17.311], [9.031, 8.751, 21.767], [2.533, 1.738, 23.368], [9.382, 8.716, 19.508], [9.873, 0.055, 20.197], [7.567, 8.374, 18.992], [1.385, 10.491, 23.789], [2.315, 5.266, 17.862], [2.532, 5.236, 23.366], [10.449, 3.489, 22.252], [2.634, 1.863, 17.438], [7.786, 5.241, 23.352], [3.83, 6.989, 23.738], [5.195, 6.99, 22.262], [3.632, 1.573, 19.623], [3.829, 10.489, 23.743], [7.898, 3.425, 20.025], [2.378, 10.479, 19.284], [0.134, 1.68, 18.104], [9.032, 1.74, 21.77], [5.075, 1.953, 18.289], [1.064, 5.239, 21.969], [5.193, 10.49, 22.265], [3.501, 5.426, 19.757], [3.319, 8.557, 14.55], [4.793, 10.451, 20.198], [2.52, 7.118, 19.842], [3.777, 8.744, 21.782], [9.923, 4.485, 17.735], [10.036, 6.875, 20.039], [5.008, 3.624, 20.208], [0.972, 3.668, 15.796], [6.307, 8.741, 21.969], [5.196, 3.489, 22.262], [1.329, 3.347, 18.064], [10.431, 3.491, 20.031], [6.309, 1.738, 21.976], [2.547, 3.429, 19.655], [10.45, 6.99, 22.251], [3.58, 8.799, 19.578], [9.082, 6.993, 23.72], [6.639, 10.488, 23.787], [7.784, 8.742, 23.354], [9.035, 5.242, 21.767], [6.301, 7.176, 18.158], [1.385, 3.49, 23.789], [9.08, 10.493, 23.731], [3.781, 1.737, 21.782], [10.234, 9.329, 17.869], [2.455, 3.973, 14.27], [7.828, 1.898, 18.064], [7.787, 1.739, 23.358], [10.447, 10.493, 22.255], [3.829, 3.486, 23.738], [4.588, 2.051, 16.318], [9.219, 1.855, 19.571], [6.309, 5.241, 21.968], [6.64, 3.494, 23.783], [1.388, 6.988, 23.784], [5.072, 7.012, 20.044], [9.08, 3.492, 23.723], [1.197, 10.492, 17.319], [3.781, 5.236, 21.782], [6.35, 3.605, 18.748], [1.063, 1.741, 21.973], [6.641, 6.992, 23.782], [7.147, 7.13, 16.304], [6.515, 5.337, 14.189], [4.907, 5.283, 18.152], [7.405, 5.497, 18.701], [6.339, 1.165, 15.632], [3.714, 5.441, 16.825], [4.832, 8.644, 17.86], [7.491, 2.213, 16.341], [9.81, 4.228, 15.971], [1.796, 5.917, 14.541], [2.302, 0.066, 13.105], [2.126, 7.446, 13.793], [3.778, 8.624, 16.335], [0.179, 10.23, 10.053], [3.607, 2.006, 14.438], [4.045, 10.438, 15.863], [5.35, 6.568, 12.062], [3.74, 0.217, 14.097], [8.002, 7.474, 13.429], [6.298, 3.514, 16.652], [7.71, 6.431, 14.835], [9.25, 5.596, 15.072], [0.719, 8.511, 13.677], [8.89, 2.799, 15.505], [8.619, 7.49, 11.814]]}, "structure_after_r2SCAN": {"cell_angstrom": [10.5, 10.5, 29.0], "elements": "O O Si O Si O Si O O O O Si O Si O O Si O O O O O O Si O O O O Si O O O Si Si Si O O Si O O Si O Si O O Si Si O O Si O Si Si O Si Si O O O O O O O O O O O Si O O Si Si O O Hf Hf O O O Hf Hf O O O O Hf Hf O Hf O Hf Hf O O O O O O O Hf Hf O O O O O O O O O Hf Hf O O O Hf Hf O O Hf O Hf O O O O Hf O Hf Hf O Hf Hf O O O O O Hf O Hf O O O O O O O Ge O Ge Ge O O Ge Ge O O O O Ge O O Ge O O O Ge", "tags": "000011001110110101010000001100001000010110110011101011110100011001001010111221221112122122212111212211112111122112121222212221112221122212121221111111111111111111111111", "positions_angstrom": [[2.664, 7.051, 7.428], [5.564, 3.476, 7.899], [6.219, 0.589, 6.929], [2.446, 10.055, 8.839], [5.436, 5.367, 12.922], [6.371, 10.544, 10.501], [6.163, 3.412, 6.399], [1.375, 8.033, 5.395], [5.219, 10.361, 13.22], [7.738, 6.856, 10.385], [10.194, 6.746, 11.685], [8.824, 4.387, 7.217], [5.916, 3.97, 12.156], [5.224, 2.87, 11.252], [7.292, 1.156, 8.041], [1.57, 5.42, 10.392], [5.41, 6.345, 5.905], [4.006, 7.007, 9.798], [6.736, 7.254, 5.596], [1.842, 3.583, 12.364], [0.376, 8.959, 7.646], [8.032, 5.595, 7.897], [9.531, 3.603, 8.457], [0.558, 3.048, 8.479], [3.46, 4.846, 8.478], [6.916, 9.828, 6.195], [2.77, 7.324, 12.128], [6.325, 2.565, 10.094], [0.179, 8.973, 6.048], [4.008, 6.889, 5.211], [3.392, 2.081, 8.499], [5.607, 4.732, 5.581], [2.042, 3.955, 10.863], [7.649, 8.38, 6.387], [3.836, 6.4, 8.355], [9.908, 4.815, 6.076], [5.872, 1.86, 5.932], [9.587, 10.562, 11.154], [5.21, 6.528, 7.504], [1.367, 8.01, 9.941], [0.851, 10.316, 13.648], [7.77, 8.082, 7.997], [4.135, 7.553, 11.312], [9.97, 6.625, 9.073], [9.162, 8.438, 5.749], [3.307, 0.58, 7.877], [8.359, 6.832, 8.881], [10.218, 0.43, 12.604], [0.871, 0.319, 15.189], [0.934, 4.253, 5.971], [3.945, 5.02, 13.29], [4.21, 3.451, 8.763], [7.202, 1.214, 9.718], [4.5, 1.468, 11.525], [1.044, 9.332, 9.08], [5.166, 10.447, 11.6], [0.987, 2.714, 5.349], [3.896, 3.639, 10.461], [1.383, 4.032, 7.5], [1.86, 5.415, 5.337], [4.829, 0.07, 7.625], [1.252, 2.925, 9.915], [8.634, 1.228, 10.476], [2.594, 0.757, 6.422], [7.766, 3.491, 6.417], [8.71, 9.216, 11.266], [0.278, 0.039, 5.542], [2.464, 6.873, 5.808], [4.386, 9.135, 11.122], [0.528, 1.597, 7.731], [0.543, 6.682, 10.304], [1.073, 1.298, 6.201], [3.832, 4.171, 15.793], [4.258, 7.088, 15.847], [9.206, 5.355, 19.48], [2.641, 9.003, 23.207], [1.171, 9.006, 21.814], [2.388, 8.983, 17.221], [9.141, 9.014, 21.606], [2.643, 2.001, 23.206], [9.468, 8.977, 19.374], [9.992, 0.313, 20.037], [7.648, 8.69, 18.855], [1.495, 10.754, 23.628], [2.4, 5.481, 17.706], [2.642, 5.499, 23.204], [10.559, 3.752, 22.091], [2.711, 2.107, 17.32], [7.896, 5.505, 23.191], [3.94, 7.252, 23.577], [5.305, 7.254, 22.101], [3.713, 1.81, 19.478], [3.939, 10.752, 23.582], [7.994, 3.678, 19.86], [2.452, 10.719, 19.146], [0.213, 1.919, 17.96], [9.142, 2.004, 21.609], [5.15, 2.205, 18.146], [1.174, 5.502, 21.808], [5.303, 10.753, 22.104], [3.602, 5.647, 19.601], [3.249, 8.811, 14.454], [4.877, 10.7, 20.025], [2.629, 7.342, 19.712], [3.888, 9.007, 21.621], [9.971, 4.708, 17.591], [10.123, 7.136, 19.87], [5.12, 3.914, 20.038], [1.002, 3.845, 15.686], [6.417, 9.005, 21.808], [5.306, 3.753, 22.101], [1.397, 3.589, 17.954], [10.528, 3.75, 19.863], [6.419, 2.002, 21.814], [2.643, 3.673, 19.525], [10.56, 7.254, 22.09], [3.65, 9.037, 19.443], [9.192, 7.257, 23.559], [6.749, 10.752, 23.626], [7.894, 9.005, 23.193], [9.145, 5.506, 21.606], [6.401, 7.442, 18.088], [1.495, 3.754, 23.628], [9.19, 10.756, 23.569], [3.891, 2.0, 21.62], [10.287, 9.573, 17.711], [2.47, 4.114, 14.195], [7.901, 2.1, 17.922], [7.897, 2.002, 23.197], [10.557, 10.756, 22.094], [3.939, 3.749, 23.577], [4.642, 2.255, 16.192], [9.304, 2.101, 19.415], [6.419, 5.505, 21.807], [6.75, 3.757, 23.622], [1.498, 7.251, 23.622], [5.186, 7.262, 19.894], [9.19, 3.755, 23.562], [1.263, 10.716, 17.203], [3.891, 5.5, 21.621], [6.454, 3.858, 18.582], [1.173, 2.005, 21.812], [6.751, 7.256, 23.621], [7.149, 7.347, 16.189], [6.482, 5.495, 14.123], [4.996, 5.542, 17.97], [7.49, 5.758, 18.57], [6.378, 1.345, 15.498], [3.791, 5.667, 16.661], [4.881, 8.82, 17.706], [7.543, 2.379, 16.204], [9.837, 4.403, 15.846], [1.827, 6.083, 14.47], [2.283, 0.25, 12.967], [2.109, 7.619, 13.73], [3.801, 8.822, 16.224], [0.187, 10.319, 10.002], [3.608, 2.166, 14.33], [4.054, 10.637, 15.783], [5.367, 6.717, 11.994], [3.691, 0.362, 14.017], [7.972, 7.628, 13.354], [6.389, 3.72, 16.492], [7.689, 6.587, 14.757], [9.233, 5.754, 14.949], [0.704, 8.673, 13.564], [8.945, 2.964, 15.364], [8.63, 7.563, 11.769]]}, "run_times": ["melt and quench of 2 cells with the learned potential PET-MAD, 64 runs (168 atoms): 2,081 to 5,471 s each on 4 vCPUs (AMD EPYC, Intel Xeon).", "r²SCAN relaxation, 127 runs (168 atoms): 105 to 749 s each on 16 vCPUs (AMD EPYC, Intel Xeon).", "HSE06 single point, 4 runs (168 atoms): 431 to 1,491 s each on 16 vCPUs (AMD EPYC, Intel Xeon)."]}